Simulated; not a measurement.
{"formula": "K4ZnP2S8", "space_group": "P-1", "property": "band gap", "method": {"name": "HSE06, without phonons or spin–orbit coupling, but for the values that name the coupling", "program": "dft", "known_error": "In our tests on 150 semiconductors to which it gave 1 to 4 eV, HSE06 missed the measured gap by 0.3 eV on average, and was up to about 1 eV too narrow in ionic ones."}, "notes": ["HSE06's band edges were sought on its k-mesh, at points where the ground state's bands lie at or near their edges, and where its own levels pointed to a narrower gap. So a place that symmetry doesn't fix is usually taken from those bands, and is only rough.", "Coordinates of k are in the reciprocal axes of the conventional cell."], "structure": {"cell": {"a": 6.414, "b": 6.659, "c": 9.035, "alpha": 89.37, "beta": 80.56, "gamma": 83.52}, "sites": [["K", "2i", 0.2393, 0.7818, 0.531], ["K", "2i", 0.3247, 0.3408, 0.1487], ["Zn", "1a", 0, 0, 0], ["P", "2i", 0.1598, 0.2794, 0.7431], ["S", "2i", 0.1454, 0.8051, 0.2018], ["S", "2i", 0.1896, 0.5518, 0.8292], ["S", "2i", 0.2538, 0.2643, 0.5178], ["S", "2i", 0.3279, 0.0584, 0.858]], "relaxed_in": "r²SCAN+rVV10", "starting_structure": "a calculated one from the Open Quantum Materials Database"}, "values": {"band_gap_eV": 3.53, "gap_type": "indirect", "valence_top_at": "Γ", "conduction_bottom_at": "near k = (0.35, −0.27, 0.02)", "least_direct_gap_eV": 3.66, "least_direct_gap_at": "near k = (0.3, −0.25, 0.11)", "band_gap_with_spin_orbit_eV": 3.52}, "ground_state": {"method": "r²SCAN+rVV10", "program": "dft", "energy_above_hull_meV_per_atom": 30, "band_gap_eV": 2.74, "magnetic_order": "none"}, "notes_on_the_results": {"notes": ["The gap with spin–orbit coupling is HSE06's, less the 0.01 eV that the coupling takes from the gap in r²SCAN on this structure."]}, "run_times": {"this_property": ["HSE06 single point with band energies (15 atoms, 30 k-points, bands at 9 k-points): 25 s on 16 vCPUs (Intel Xeon).", "r²SCAN single point (15 atoms, 24 k-points): 11 s on 4 vCPUs (Intel Xeon).", "r²SCAN single point (15 atoms, 112 k-points): 20 s on 16 vCPUs (Intel Xeon).", "r²SCAN single point with band energies, 3 runs (15 atoms, 24 k-points): from 6 s (bands at 113 k-points) to 7 s (bands at 45 k-points) on 16 vCPUs, summing to 20 s.", "r²SCAN+SOC single point with band energies (15 atoms, 24 k-points, with a search for the band edges over many further k-points): 13 s on 16 vCPUs (Intel Xeon).", "Together these used 22 vCPU-minutes.", "Of these, the runs added for a study of the band edges with spin–orbit coupling (methods run: r²SCAN, r²SCAN+SOC) used 15 vCPU-minutes.", "A calculation may also rest on runs that weren't added for it."]}}